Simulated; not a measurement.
{"formula": "Li4Ag3SrF12", "space_group": "Im-3", "property": "refractive index and optical absorption", "method": {"name": "r²SCAN by independent particles, moved to HSE06's gap, without excitons, local fields, phonons or spin–orbit coupling", "program": "dft", "known_error": "We have no test on magnets, and in our tests on 54 other crystals with direct gaps over 1.2 eV, it missed the refractive index measured below the gap by 3% on average."}, "notes": ["In a magnet one shift for all transitions is crude, and those within an ion's own shell, which colour many such crystals, are missing.", "The onsets share the error of HSE06's gap. We have no test on such magnets, and in our tests on 44 magnetic insulators of 3d metals HSE06 missed the measured gap by 0.7 eV on average.", "The remaining notes are on the crystal's structure and ground state.", "r²SCAN can choose the wrong magnetic order, or give one to a crystal that really has none."], "caution": "The crystal's structure or ground state is in some doubt; see the notes after the results.", "values": {"refractive_index_at_long_wavelengths": 1.66, "electronic_permittivity": 2.76, "refractive_index_at_589_nm": 1.7, "abbe_number": 25, "onset_of_direct_absorption_at_1_per_μm_eV": 3.68, "onset_above_band_gap_eV": 0.53, "onset_of_direct_absorption_at_10_per_μm_eV": 5.05, "direct_absorption_at_589_nm_per_μm": 0, "efficiency_of_an_ideal_solar_cell_0.5_μm_thick_by_direct_absorption_percent": 0.5}, "structure": {"cell": {"a": 7.614}, "sites": [["Li", "8c", 0.25, 0.25, 0.25], ["Ag", "6b", 0, 0.5, 0.5], ["Sr", "2a", 0, 0, 0], ["F", "24g", 0, 0.185, 0.2948]], "relaxed_in": "r²SCAN", "starting_structure": "a calculated one from the Alexandria database"}, "ground_state": {"method": "r²SCAN", "program": "dft", "energy_above_hull_meV_per_atom": 0, "magnetic_order": "ferromagnetic", "kind_of_order_is_decided_in_this_method": false}, "notes_on_the_results": {"notes": ["Every transition is moved up by 1.75 eV, which makes the least direct gap 3.67 eV, as in HSE06. The band gap in HSE06 is 3.15 eV, and without a phonon or the flip of a spin nothing is absorbed between the two.", "The transition across r²SCAN's least direct gap, at Γ, is forbidden or nearly so: its Kane energy 2|p|²/m is under 0.01 eV. The first transition at that point whose mean Kane energy is 1 eV or more lies 1.80 eV higher.", "Up to 11 eV, the mean ε₂, smoothed by 0.1 eV, has peaks of 0.46 at 3.9 eV, 0.37 at 4.5 eV and 4.5 at 5.4 eV.", "Sunlight (AM1.5G) offers 1.2 mA/cm² above the band gap of 3.15 eV, of which a film 500 nm thick on a mirror, with no reflection at its front, absorbs 0.2 by direct transitions. With only the radiative loss of a perfect absorber with that gap, a film's efficiency would be 0.5%.", "The remaining notes are on the crystal's structure and ground state.", "The magnetic order is undecided, since the lowest states are too close to rank with confidence.", "Without a U, the gap in r²SCAN of a compound with moments on an open d shell can be several times too narrow."]}, "run_times": {"this_property": ["HSE06 single point with band energies (20 atoms, 32 k-points, bands at 2 k-points, spin-polarised): 37 s on 16 vCPUs (Intel Xeon).", "r²SCAN single point with independent-particle optics (20 atoms, 6×6×6 k-mesh, 140 bands, k·p interpolation between the k-points, spin-polarised): 93 s on 4 vCPUs (Intel Xeon).", "r²SCAN single point with independent-particle optics (20 atoms, 6×6×6 k-mesh, 1 k-point for the optics, 33 empty bands, spin-polarised): 13 s on 16 vCPUs (Intel Xeon).", "Together these used 20 vCPU-minutes."]}}